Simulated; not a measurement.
{"formula": "Nb3Mo2Rh", "space_group": "P4/mmm", "property": "optical response and colour of a metal", "method": {"name": "r²SCAN", "program": "dft", "known_error": "In our tests on 21 metals, its reflectance near 633 nm missed the measured one by 4 percentage points in the median, but by 19 to 28 in copper, TiN and AuAl₂, and in an earlier test by 38 in VN."}, "notes": ["The spectrum is that of independent particles, without local fields or spin–orbit coupling. The free electrons' damping isn't calculated, but taken as 0.1 eV. The transitions between bands are smeared by 0.1 eV, and their lifetimes, which would smooth peaks and dips, are left out.", "A reflectance is a flat surface's at normal incidence, and the colour is that of its mirror reflection in daylight. They and ε are means over polarisations. The film is free-standing and has that mean ε, and the sunlight is AM1.5G. The sphere is far smaller than the wavelength, and a value for a range is a mean over photon energy. The dip is the lowest clear local minimum from 390 to 750 nm, and its place is only rough.", "The lowest plasmon is taken as the first energy at which ε₁ rises through zero with an ε₂ under 2, or under 5 if that zero is sharp. The strongest peak of energy loss can lie far higher. Over 8 eV ε₁ often grazes zero, so the plasmon can be many eV wide, and another zero could have counted. Its energy hasn't been tested against measurement."], "caution": "The crystal's structure or ground state is in some doubt; see the notes after the results.", "values": {"unscreened_plasma_energy_of_free_electrons_eV": 4.35, "least_unscreened_plasma_energy_over_polarisations_eV": 3.79, "polarisation_of_plasmon_and_onset": "across c", "lowest_plasmon_eV": 11.41, "interband_onset_eV": null, "reflectance_percent": {"450 nm": 57, "550 nm": 68, "633 nm": 71, "650 nm": 71}, "permittivity_at_633_nm": {"ε1": -14, "ε2": 44}, "dip_in_reflectance": {"wavelength_nm": 400, "reflectance_percent": 53}, "interband_ε2": {"0.5 eV": 78, "0.75 eV": 70, "1 eV": 60, "1.25 eV": 53, "1.5 eV": 61, "2 eV": 40, "3 eV": 19, "5 eV": 17}, "plasmonic_quality_−ε1/ε2_at_633_nm": 0.33, "colour_CIELAB": {"L*": 86, "a*": 0, "b*": 9, "C*": 9}, "sunlight_absorbed_by_an_opaque_piece_percent": 33, "daylight_through_a_10_nm_film_percent": 12, "width_of_hyperbolic_range_eV": 0.0, "absorption_of_a_small_sphere_in_water_um2_per_um3": {"400 to 700 nm": 10, "700 to 1350 nm": 2.4}, "mean_interband_ε2_from_800_to_2500_nm": 63}, "structure": {"cell": {"a": 3.221, "c": 9.529}, "sites": [["Nb", "1a", 0, 0, 0], ["Nb", "2g", 0, 0, 0.3303], ["Mo", "2h", 0.5, 0.5, 0.1713], ["Rh", "1d", 0.5, 0.5, 0.5]], "relaxed_in": "r²SCAN", "starting_structure": "a calculated one from the Alexandria database"}, "ground_state": {"method": "r²SCAN", "program": "dft", "energy_above_hull_meV_per_atom": 23, "magnetic_order": "none"}, "notes_on_the_results": {"notes": ["The free electrons' plasma energy is 4.35 eV (4.6 across c and 3.8 along c). The plasmon is given for light polarised across c, where the crystal conducts best. That polarisation's ε₁ first rises through zero at 0.76 eV, but with an ε₂ of 74 that is too damped to count as a plasmon. The lowest zero that is sharp, or has little loss, is the plasmon at 11.41 eV.", "For light polarised across c, the ε₂ of the transitions between bands is already over 1 at 0.3 eV, the lowest energy that is looked at, so no onset is given. A clear window, in which it stays under 1 just above the plasmon, is looked for only where the plasmon lies under 5 eV.", "At 633 nm, depending on the polarisation, it reflects 70% across c and 73% along c, a contrast of 3 points.", "The absorption of a small sphere of it in water has no strong, clear peak between 0.5 and 5 eV, but rises to 30 μm² per μm³ by 5 eV. The sphere's plasmon needs ε₁ near −3.5 and a small ε₂.", "From 3.66 eV to 4.03 eV, ε₁ is negative for one polarisation and positive for another, and that is the widest of several such stretches. But to count as hyperbolic it has to be larger in size than ε₂ in both, and no such range is 0.05 eV wide. Within that stretch it comes nearest at 3.85 eV, where ε is −2.6 + 20i across c and 2.6 + 20i along c.", "The remaining notes are on the crystal's structure and ground state.", "Another structure of this formula, one built by analogy with a form of Nb₃Mo₂Ru, in space group Cmmm, lies 12 meV per atom below the crystal."]}, "run_times": {"this_property": ["r²SCAN single point with independent-particle optics (6 atoms, 588 k-points, 147-point k-mesh for the optics, 104 bands, k·p interpolation between the k-points): 44 s on 4 vCPUs (AMD EPYC)."]}}